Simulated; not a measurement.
{"formula": "Li4SiO4", "space_group": "Cmcm", "property": "band gap", "method": {"name": "HSE06, without phonons or spin–orbit coupling, but for the values that name the coupling", "program": "dft"}, "structure": {"cell": {"a": 7.525, "b": 7.266, "c": 5.87}, "sites": [["Li", "8e", 0.1637, 0, 0], ["Li", "8g", 0.1489, 0.2774, 0.25], ["Si", "4c", 0, 0.6649, 0.25], ["O", "8f", 0, 0.2059, 0.5185], ["O", "8g", 0.1845, 0.5456, 0.25]], "relaxed_in": "r²SCAN", "starting_structure": "a calculated one from the Alexandria database"}, "values": {"band_gap_eV": 7.35, "gap_type": "direct", "valence_top_at": "Γ", "conduction_bottom_at": "Γ", "least_direct_gap_eV": 7.35, "band_gap_with_spin_orbit_eV": 7.35}, "ground_state": {"method": "r²SCAN", "program": "dft", "energy_above_hull_meV_per_atom": 0, "band_gap_eV": 6.24, "magnetic_order": "none"}, "notes_on_the_results": {"notes": ["Spin–orbit coupling doesn't change the gap in r²SCAN on this structure, and so is taken not to change HSE06's."], "on_the_method": {"known_error": "In our tests on 19 crystals other than halides to which it gave over 6 eV, HSE06 missed the measured gap, mostly an edge of absorption, by 0.65 eV on average, and was usually too narrow."}}, "run_times": {"this_property": ["HSE06 single point with band energies (18 atoms, 32 k-points, bands at 1 k-point): 6 s on 16 vCPUs (Intel Xeon).", "r²SCAN+SOC single point with band energies (18 atoms, 60 k-points, with a search for the band edges over many further k-points): 16 s on 16 vCPUs (Intel Xeon).", "Together these used 5.9 vCPU-minutes.", "Of these, the runs added for a study of the band edges with spin–orbit coupling (methods run: r²SCAN+SOC) used 4.3 vCPU-minutes.", "A calculation may also rest on runs that weren't added for it."]}}